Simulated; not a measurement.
{"material": "amorphous SiO₂/largely crystalline HfO₂ with an oxide layer of 50% Tb and 50% Zr", "family": "dipole layers between amorphous silica and largely crystalline hafnia", "design": {"dopant": "Zr", "codopant": "Tb", "share": 50}, "added_cations_1e14_per_cm2": {"Tb": 3.63, "Zr": 3.63}, "method": "Learned potentials made this structure. NEP89 quenched the two films, and PET-MAD relaxed them, and then, with every mass set to 25 u, melted the middle of the stack at 5000 K, held it at 3200 K for 4.5 ps, cooled it to 1400 K in 9 ps and then to 100 K, and relaxed it. r²SCAN in our DFT code at 500 eV (PAW, Γ point, dipole correction) then relaxed it for up to 12 steps, towards 0.12 eV/Å. Atoms tagged 0 stayed where the potentials put them, and those tagged 2 moved as one body. The undoped stacks' and crystalline oxides' values were calculated beforehand in our DFT code, with the same PAW files. A threshold shift is the vacuum step of a blank, which is the same stack with a layer of HfO₂, less this stack's. The learned potential is poor for open 4f shells, so it melted Y in place of Tb, and only the DFT relaxation tells the two apart. There Tb is trivalent, with its 4f electrons held in the core, so their levels are left out of the gap.", "check_against_measurements": "This method missed its check: for six elements, differences between mean shifts were 0.32 V off, where 0.25 was allowed and predicting no change gives 0.44. That supports a large change's direction, and not its size. The other quantities are unchecked. No measured shift was compared for Tb. No measured shift was compared for Zr.", "limits": "There is no silicon channel, gate metal or fixed charge, and the layer was put at the interface by hand. The potentials have no explicit long-range electrostatics. PET-MAD's energies favour large dipoles more than r²SCAN's do, so it probably exaggerates differences between layers. The slab's free faces can set its gap. The melt's height is fixed by an assumed volume for each oxide, which the added thickness mostly repeats.", "note": "This is one small glass. Its step scatters from glass to glass by 0.6 to 1.2 V, depending on the layer, so only the mean of many is a prediction. A state's shares are as our DFT code divides it among the atoms, and another division would give other shares.", "caution": "Some of these results are doubtful; see the notes after them.", "zero_of_the_shifts": "The blank only adds HfO₂ to HfO₂, which should shift nothing, yet its vacuum step lies 0.26 ± 0.05 V from that of the stack with no layer, for an unknown cause. So the zero of these shifts is unsure by about that much, and those from the blank were mostly more negative than the measured ones.", "threshold_shift_of_all_cells_V": {"mean": -0.348, "standard_error": 0.06, "cells": 125, "mean_from_the_stack_with_no_layer": -0.085}, "r2SCAN": {"vacuum_step_hafnia_less_silica_eV": 0.035, "slab_gap_eV": 3.763, "highest_filled_state_shares": {"Si": 0.0, "O": 0.95, "Hf": 0.05, "Zr": 0.0, "Tb": 0.0}, "lowest_empty_state_shares": {"Si": 0.03, "O": 0.42, "Hf": 0.12, "Zr": 0.42, "Tb": 0.01}, "threshold_shift_V": -1.651, "largest_force_left_eV_per_angstrom": 0.086, "dopants": {"Tb": {"effective_coordination_number": 5.83, "oxygen_bond_angstrom": 2.288, "share_of_its_oxygens_on_Si": 0.39, "share_of_its_oxygens_on_Hf": 0.61}, "Zr": {"effective_coordination_number": 5.23, "oxygen_bond_angstrom": 2.085, "share_of_its_oxygens_on_Si": 0.21, "share_of_its_oxygens_on_Hf": 0.68}}, "Si_O_Si_bridges": 43, "oxygens_on_one_Si": 10, "O_O_bonds": 0}, "structure_from_the_learned_potentials": {"cell_angstrom": [10.5, 10.5, 29.0], "elements": "Si O Si O O O O O O Si O O O O Si Si O Si O Si O O O O Si O Si Si O O Si O O Si Si Si O O O Si O Si O O O Si Si Si Si O O O O O O O O O O O Si Si O O Si O O Si O O O O Hf O O O O O O O O O O O Hf Hf Hf O Hf O O O O O Hf Hf O O Hf O Hf O O O Hf O O O O Hf Hf O O Hf O O O O Hf Hf O O Hf Hf O O Hf O O Hf O O O Hf Hf O O O Hf O Hf O Hf O O Zr O O Tb Tb O O O O O Zr O Zr O O Tb O O Zr O Tb", "tags": "1110101011001010111000011000011000001001101011011110011011100010000111001111212221121112122211122121222212112221222121112112111221111221122122221111111111111111111111", "positions_angstrom": [[6.8, 9.032, 10.77], [10.45, 0.858, 10.207], [2.494, 8.707, 11.524], [9.895, 1.526, 6.086], [4.612, 1.005, 12.003], [2.95, 8.216, 5.364], [3.577, 8.705, 12.709], [3.954, 6.67, 8.789], [8.376, 2.817, 12.612], [0.21, 0.379, 11.757], [7.539, 0.433, 5.318], [5.524, 9.154, 5.289], [1.537, 7.314, 11.634], [8.316, 4.594, 7.73], [9.703, 10.125, 16.23], [4.426, 3.384, 8.612], [3.134, 3.034, 12.559], [7.228, 4.532, 8.917], [1.799, 2.565, 10.39], [0.412, 2.685, 6.629], [1.203, 8.597, 7.276], [1.874, 0.763, 8.254], [1.94, 2.366, 6.213], [7.417, 6.016, 9.587], [8.144, 6.291, 11.005], [10.326, 4.081, 6.064], [7.068, 9.426, 5.759], [8.041, 10.284, 8.359], [0.317, 2.795, 8.258], [5.634, 8.406, 9.864], [1.591, 2.914, 11.963], [9.375, 7.399, 7.31], [2.1, 6.208, 6.858], [9.219, 7.242, 5.692], [4.06, 9.236, 6.019], [2.875, 1.327, 7.064], [0.741, 1.67, 12.654], [3.12, 4.274, 8.284], [8.546, 5.795, 5.367], [7.322, 3.669, 11.817], [5.331, 5.521, 18.088], [1.636, 7.568, 6.086], [7.323, 6.338, 16.096], [5.764, 4.244, 8.259], [7.46, 3.509, 10.168], [4.516, 2.578, 11.729], [8.265, 1.59, 6.195], [4.267, 8.233, 9.034], [0.57, 6.829, 10.368], [4.458, 2.96, 10.165], [7.631, 10.093, 9.885], [0.289, 7.352, 5.159], [3.415, 0.221, 6.02], [9.78, 6.106, 11.001], [3.094, 8.771, 10.023], [9.588, 9.929, 8.023], [7.544, 5.286, 12.1], [6.417, 9.646, 12.182], [7.837, 7.857, 11.329], [7.849, 1.303, 7.774], [10.303, 8.498, 8.073], [2.657, 5.803, 8.333], [1.44, 5.91, 9.401], [7.112, 9.356, 7.391], [8.732, 4.411, 6.186], [4.313, 8.902, 7.57], [8.168, 8.371, 5.158], [0.972, 1.712, 9.27], [1.519, 9.938, 11.711], [0.039, 8.144, 9.622], [4.19, 2.051, 7.71], [7.878, 3.098, 5.693], [5.939, 7.962, 16.108], [10.036, 4.827, 15.268], [0.414, 8.482, 19.395], [8.389, 8.41, 19.596], [0.783, 4.328, 23.841], [6.222, 0.738, 18.042], [4.285, 4.329, 23.841], [0.784, 9.578, 23.842], [9.536, 1.919, 21.832], [6.162, 8.204, 18.102], [2.965, 1.796, 17.121], [7.785, 9.576, 23.841], [9.463, 10.073, 19.699], [2.766, 6.331, 16.017], [5.912, 6.841, 19.626], [4.286, 9.577, 23.841], [2.265, 7.751, 19.755], [6.036, 9.894, 22.022], [6.033, 1.921, 21.832], [9.536, 9.894, 22.021], [0.678, 0.544, 20.216], [4.556, 6.85, 15.405], [2.688, 0.029, 16.405], [2.534, 8.427, 23.412], [4.282, 7.137, 23.779], [2.533, 5.02, 14.464], [9.536, 3.177, 23.414], [9.663, 2.661, 17.806], [4.285, 5.762, 22.311], [7.787, 4.328, 23.842], [7.787, 7.135, 23.782], [4.286, 1.887, 23.788], [9.574, 6.816, 19.648], [2.535, 4.646, 22.023], [4.184, 5.863, 20.271], [4.496, 0.626, 20.109], [9.536, 4.641, 22.019], [6.035, 3.177, 23.415], [9.536, 8.426, 23.413], [6.93, 3.215, 18.284], [0.785, 7.135, 23.786], [4.286, 0.515, 22.316], [2.529, 7.173, 21.828], [1.046, 7.12, 15.468], [0.786, 1.886, 23.787], [0.785, 10.084, 16.04], [6.039, 1.975, 19.691], [0.461, 3.976, 17.28], [2.537, 1.924, 21.833], [9.928, 5.832, 17.789], [8.008, 1.783, 17.228], [2.535, 3.179, 23.416], [0.947, 6.136, 20.223], [2.741, 9.946, 18.431], [3.374, 4.704, 18.844], [6.036, 4.644, 22.023], [6.036, 7.17, 21.83], [4.806, 9.743, 18.572], [7.708, 5.928, 20.12], [4.341, 8.322, 19.891], [7.808, 0.756, 20.174], [7.786, 0.512, 22.314], [0.785, 5.764, 22.312], [8.937, 8.752, 15.81], [4.341, 3.096, 19.419], [7.785, 1.885, 23.784], [0.787, 0.514, 22.315], [4.354, 9.332, 16.556], [7.787, 5.761, 22.312], [9.538, 7.17, 21.83], [6.035, 8.427, 23.412], [2.536, 9.898, 22.024], [9.211, 0.016, 17.742], [3.029, 3.097, 15.262], [9.503, 10.212, 12.504], [7.758, 3.149, 15.786], [2.444, 1.589, 19.463], [8.239, 8.917, 13.535], [2.612, 4.506, 16.881], [8.948, 0.84, 15.43], [3.56, 0.83, 14.663], [4.901, 3.688, 15.737], [9.306, 7.039, 13.838], [9.42, 6.662, 15.872], [0.706, 4.15, 12.381], [6.4, 4.463, 16.661], [1.612, 3.633, 18.963], [6.272, 9.27, 14.643], [0.728, 5.946, 13.496], [2.683, 6.731, 18.099], [1.035, 2.79, 15.604], [4.755, 10.145, 13.431], [5.795, 3.36, 12.319], [9.587, 2.76, 14.343]]}, "structure_after_r2SCAN": {"cell_angstrom": [10.5, 10.5, 29.0], "elements": "Si O Si O O O O O O Si O O O O Si Si O Si O Si O O O O Si O Si Si O O Si O O Si Si Si O O O Si O Si O O O Si Si Si Si O O O O O O O O O O O Si Si O O Si O O Si O O O O Hf O O O O O O O O O O O Hf Hf Hf O Hf O O O O O Hf Hf O O Hf O Hf O O O Hf O O O O Hf Hf O O Hf O O O O Hf Hf O O Hf Hf O O Hf O O Hf O O O Hf Hf O O O Hf O Hf O Hf O O Zr O O Tb Tb O O O O O Zr O Zr O O Tb O O Zr O Tb", "tags": "1110101011001010111000011000011000001001101011011110011011100010000111001111212221121112122211122121222212112221222121112112111221111221122122221111111111111111111111", "positions_angstrom": [[6.811, 9.01, 10.761], [10.451, 0.872, 10.19], [2.523, 8.72, 11.516], [9.895, 1.526, 6.086], [4.623, 0.992, 11.958], [2.95, 8.216, 5.364], [3.582, 8.731, 12.721], [3.954, 6.67, 8.789], [8.401, 2.757, 12.551], [0.226, 0.382, 11.732], [7.539, 0.433, 5.318], [5.524, 9.154, 5.289], [1.574, 7.321, 11.601], [8.316, 4.594, 7.73], [9.755, 10.211, 16.168], [4.426, 3.384, 8.612], [3.156, 3.041, 12.54], [7.229, 4.527, 8.918], [1.804, 2.581, 10.38], [0.412, 2.685, 6.629], [1.203, 8.597, 7.276], [1.874, 0.763, 8.254], [1.94, 2.366, 6.213], [7.436, 6.002, 9.594], [8.167, 6.275, 11.014], [10.326, 4.081, 6.064], [7.068, 9.426, 5.759], [8.041, 10.284, 8.359], [0.317, 2.795, 8.258], [5.672, 8.365, 9.834], [1.608, 2.906, 11.961], [9.375, 7.399, 7.31], [2.1, 6.208, 6.858], [9.219, 7.242, 5.692], [4.06, 9.236, 6.019], [2.875, 1.327, 7.064], [0.78, 1.647, 12.639], [3.12, 4.274, 8.284], [8.546, 5.795, 5.367], [7.344, 3.637, 11.798], [5.393, 5.655, 17.989], [1.636, 7.568, 6.086], [7.384, 6.428, 16.033], [5.764, 4.244, 8.259], [7.458, 3.492, 10.148], [4.533, 2.567, 11.716], [8.265, 1.59, 6.195], [4.288, 8.227, 9.032], [0.584, 6.834, 10.363], [4.46, 2.964, 10.157], [7.636, 10.08, 9.88], [0.289, 7.352, 5.159], [3.415, 0.221, 6.02], [9.805, 6.098, 11.003], [3.134, 8.789, 10.021], [9.588, 9.929, 8.023], [7.578, 5.252, 12.095], [6.406, 9.621, 12.163], [7.853, 7.84, 11.32], [7.849, 1.303, 7.774], [10.303, 8.498, 8.073], [2.657, 5.803, 8.333], [1.436, 5.905, 9.391], [7.112, 9.356, 7.391], [8.732, 4.411, 6.186], [4.313, 8.902, 7.57], [8.168, 8.371, 5.158], [0.98, 1.72, 9.27], [1.526, 9.935, 11.661], [0.038, 8.142, 9.618], [4.19, 2.051, 7.71], [7.878, 3.098, 5.693], [5.969, 8.018, 16.079], [10.089, 4.893, 15.239], [0.484, 8.604, 19.324], [8.458, 8.528, 19.523], [0.86, 4.469, 23.762], [6.273, 0.847, 17.958], [4.362, 4.469, 23.762], [0.861, 9.718, 23.763], [9.613, 2.06, 21.753], [6.234, 8.331, 18.04], [3.049, 1.883, 17.054], [7.862, 9.717, 23.762], [9.536, 10.191, 19.64], [2.834, 6.422, 15.959], [5.986, 6.966, 19.556], [4.363, 9.718, 23.762], [2.34, 7.884, 19.676], [6.112, 10.035, 21.943], [6.11, 2.062, 21.753], [9.613, 10.034, 21.942], [0.747, 0.665, 20.141], [4.617, 6.917, 15.312], [2.727, 0.117, 16.359], [2.611, 8.567, 23.333], [4.358, 7.277, 23.7], [2.602, 5.093, 14.413], [9.613, 3.318, 23.335], [9.702, 2.782, 17.708], [4.362, 5.902, 22.232], [7.864, 4.468, 23.763], [7.864, 7.276, 23.703], [4.363, 2.028, 23.71], [9.648, 6.94, 19.589], [2.612, 4.787, 21.944], [4.26, 5.996, 20.191], [4.577, 0.748, 20.033], [9.613, 4.782, 21.94], [6.112, 3.317, 23.336], [9.613, 8.567, 23.334], [6.994, 3.319, 18.202], [0.862, 7.276, 23.707], [4.364, 0.656, 22.237], [2.606, 7.313, 21.749], [1.101, 7.187, 15.418], [0.863, 2.027, 23.708], [0.834, 10.172, 15.958], [6.109, 2.093, 19.622], [0.523, 4.073, 17.224], [2.614, 2.065, 21.754], [9.993, 5.928, 17.732], [8.052, 1.871, 17.163], [2.612, 3.319, 23.337], [1.04, 6.261, 20.133], [2.796, 10.057, 18.375], [3.427, 4.827, 18.792], [6.113, 4.785, 21.944], [6.113, 7.311, 21.751], [4.866, 9.858, 18.495], [7.781, 6.054, 20.039], [4.415, 8.449, 19.818], [7.879, 0.894, 20.08], [7.863, 0.652, 22.235], [0.862, 5.904, 22.233], [9.017, 8.815, 15.78], [4.419, 3.238, 19.35], [7.862, 2.026, 23.705], [0.864, 0.655, 22.236], [4.375, 9.391, 16.488], [7.864, 5.902, 22.233], [9.615, 7.31, 21.751], [6.112, 8.568, 23.333], [2.613, 10.039, 21.945], [9.282, 0.126, 17.674], [3.098, 3.173, 15.224], [9.511, 10.214, 12.449], [7.786, 3.211, 15.703], [2.52, 1.71, 19.403], [8.259, 8.944, 13.525], [2.688, 4.604, 16.825], [8.982, 0.895, 15.352], [3.601, 0.89, 14.612], [4.964, 3.756, 15.676], [9.345, 7.074, 13.798], [9.474, 6.737, 15.839], [0.709, 4.123, 12.407], [6.459, 4.557, 16.589], [1.67, 3.747, 18.898], [6.314, 9.35, 14.644], [0.779, 5.983, 13.474], [2.768, 6.862, 18.015], [1.104, 2.867, 15.562], [4.782, 10.175, 13.441], [5.814, 3.347, 12.299], [9.637, 2.83, 14.306]]}, "notes_on_the_results": {"known_limit": "Where our DFT code holds a lanthanide's 4f shell in the core, it uses pslibrary's PAW files with an added f projector. That projector was set by agreement with VASP, so a repeat in VASP isn't wholly independent. "}, "run_times": ["melt and quench of 2 cells with the learned potential PET-MAD, 64 runs (166 atoms): 2,493 to 5,575 s each on 4 vCPUs (AMD EPYC, Intel Xeon).", "r²SCAN relaxation in our DFT code, 127 runs (166 atoms): 112 to 939 s each on 16 vCPUs (AMD EPYC, Intel Xeon).", "HSE06 single point in our DFT code, 4 runs (166 atoms): 434 to 899 s each on 16 vCPUs (AMD EPYC, Intel Xeon)."]}